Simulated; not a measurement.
{"property": "migration barrier of a dopant or an impurity", "host": "Al2O3", "host_structure": "corundum", "guest": "Ga", "defect": "interstitial Ga", "charge": 1, "unpaired_electrons": 0, "choice_of_charge": "A rough first look in r²SCAN tried the charges +3 and +1. This one was taken as the lowest of those over part of the gap. It needn't be the stable one at a given Fermi level.", "definition": "The highest point of the lowest path that was found on which the guest can travel without end in at least one direction, counted from the defect's lowest form (a form is a relaxed local minimum), at a fixed charge and spin. As for diffusion in equilibrium, the path needn't pass through that form, though a guest that starts there has to get out of it first. The guest may take a host atom's site while that atom stays beside it (within 3.3 Å for the lowest form, unless the path has a lower one, and about 4.7 Å on the way, or 0.3 Å more in the larger cell). It leaves out the energy to form the defect, and any trapping at others.", "method": "Plane-wave PAW DFT in our DFT code, on the host's r²SCAN lattice, with the supercell fixed and all atoms free. Forms were relaxed from many starts and joined by climbing-image elastic bands, in r²SCAN at 420 eV, in 80 sites with one mean-value k-point. The search then went on from its low forms and hops in 270 sites with the Γ point. In all it took 113 relaxations and 99 bands in r²SCAN. r²SCAN's barrier is from single points on the deciding structures, at 520 eV with one mean-value k-point. HSE06's adds to each of those the change from r²SCAN to HSE06 in the 80-site cell, where both relaxed the forms and the bands. HSE06 had no search of its own. The barrier has no spin polarisation. Single points at 420 eV, with the searches' k-points, then tested the lowest form and the highest saddle against r²SCAN's triplet and, if that lay under 2.5 eV above, against a start with opposite spins. Warnings about magnetism can come from those. A charged cell has a uniform background, and no correction, which would nearly cancel in a barrier. There is no zero-point, thermal, spin–orbit or added dispersion term.", "known_errors": "Against measured barriers of interstitials, r²SCAN missed 13 in covalent semiconductors, mostly silicon, by 0.11 eV on average (at worst 0.75 too low); 5 of H, Li and He in TiO₂, SnO₂ and In₂O₃ by 0.42 eV on average (at worst 1.15 too low); and 10 loosely measured ones, most in nitrides, by 0.43 eV on average (at worst 1.15 too low). HSE06 did about as well. None was of a halogen or in HfO₂, ZrO₂ or Al₂O₃, and a measured barrier can include trapping or be along a harder direction. The search can miss a lower form or path. A second one, with other random starts and twice the effort, moved 3 of 97 barriers by over 0.1 eV. VASP, on the same structures, came within 0.02 eV of 18 r²SCAN barriers of closed-shell defects in hosts with a gap, on average, and 0.11 at worst.", "migration_barrier_eV": {"r2SCAN": 1.84, "HSE06": 1.83}, "r2SCAN_barrier_is_for_travel": "in all three dimensions", "directions": {"about": "These are r²SCAN's as relaxed, and those by extent count from form A. Directions and planes are in the conventional cell, and stand for their equivalents, which together may span more dimensions than one path does. All but the lowest had a lighter search, and so are upper bounds.", "r2SCAN_barriers_by_extent_of_travel_eV": {"in all three dimensions": 1.85}, "if_it_never_rests_on_a_host_site": {"r2SCAN_barrier_eV": 1.7, "from_a_form_whose_r2SCAN_energy_is_eV": 0.15, "which_is": "Ga between the sites. Nearest to the guest are 6 O at 2.02 to 2.24 Å, 1 Al at 2.14 Å and 1 Al at 2.42 Å."}}, "path": {"about": "Structures and energies here are r²SCAN's as relaxed, before the final single points, and energies count from form A. A letter stands for all of a form's copies by symmetry, and a hop may be taken either way. Up to five of the lowest forms are listed, with those on the path. Other atoms than those named may lie well off their sites.", "forms": {"A": {"r2SCAN_energy_eV": 0.0, "is": "Ga 0.5 Å from a site of Al, with a displaced Al atom 2.1 Å from it. Nearest to the guest are 3 O at 1.90 Å and 1 Al at 2.15 Å."}, "B": {"r2SCAN_energy_eV": 0.15, "is": "Ga between the sites. Nearest to the guest are 6 O at 2.02 to 2.24 Å, 1 Al at 2.14 Å and 1 Al at 2.42 Å."}, "C": {"r2SCAN_energy_eV": 0.62, "is": "Ga between the sites, with a displaced Al atom 2.2 Å from it. Nearest to the guest are 3 O at 1.85 Å and 1 Al at 2.21 Å."}, "D": {"r2SCAN_energy_eV": 0.76, "is": "Ga 0.8 Å from a site of Al, with a displaced Al atom 2.1 Å from it. Nearest to the guest are 3 O at 1.76 to 1.96 Å and 1 Al at 2.10 Å."}, "E": {"r2SCAN_energy_eV": 0.77, "is": "Ga 0.4 Å from a site of Al, with a displaced Al atom 2.2 Å from it. Nearest to the guest are 3 O at 1.83 to 2.02 Å and 1 Al at 2.24 Å."}}, "hops": [{"hop": 1, "between": ["D", "A"], "largest_moves": "Al by 1.8 Å and Ga by 0.8 Å", "r2SCAN_energies_along_it_eV": [0.76, 0.85, 0.73, 0.44, 0.11, 0.0]}, {"hop": 2, "between": ["B", "D"], "largest_moves": "Ga by 2.1 Å and Al by 1.3 Å", "r2SCAN_energies_along_it_eV": [0.15, 0.56, 1.13, 1.52, 1.85, 1.73, 1.2, 0.76], "is_the_highest": true}], "a_sequence_of_hops_that_repeats": [1, 2, 2, 1], "at_the_highest_saddle": "Nearest to the guest are 4 O at 1.87 to 2.05 Å and 1 Al at 2.23 Å."}, "r2SCAN_as_relaxed_by_sites_in_the_supercell_eV": {"80": 1.78, "270": 1.85, "80, for the larger cell's form and saddle": 1.78}, "structures": {"about": "The cells are the host's r²SCAN ones. The atoms are those within 4.5 Å of the guest, in Å from it, as r²SCAN relaxed them. The saddle needn't lie beside the lowest form.", "space_group": "R-3c (167)", "conventional_cell_ang": [[4.759, 0.0, 0.0], [-2.379, 4.121, 0.0], [0.0, 0.0, 12.995]], "supercell_ang": [[-7.138, -12.364, 0.0], [-7.138, 12.364, 0.0], [0.0, -8.242, -12.995]], "lowest_form": ["Ga 0.00 0.00 0.00", "O 0.85 -1.31 -1.08", "O 0.70 1.40 -1.08", "O -1.57 -0.08 -1.07", "Al 0.00 0.00 2.15", "O 1.92 -0.11 1.48", "O -1.07 -1.61 1.48", "O -0.87 1.72 1.48", "Al 0.00 0.00 -2.44", "Al 2.40 -1.38 0.01", "Al -0.01 2.77 0.01", "Al -2.40 -1.39 0.01", "Al 2.40 1.40 -1.74", "Al 0.00 -2.78 -1.74", "Al -2.42 1.39 -1.73", "O 1.64 -2.62 1.32", "O 1.44 2.73 1.32", "O -3.10 -0.11 1.32", "O 3.29 0.02 -0.84", "O -1.64 -2.86 -0.84", "O -1.66 2.85 -0.84", "O 1.67 0.13 -3.10", "O -0.73 -1.51 -3.10", "O -0.95 1.39 -3.10", "Al 0.00 -2.85 2.17", "Al 2.47 1.44 2.17", "Al -2.48 1.42 2.17", "O 0.70 -1.34 3.41", "O 0.81 1.28 3.41", "O -1.52 0.06 3.41", "Al 2.50 -1.35 2.68", "Al -0.08 2.85 2.68", "Al -2.43 -1.49 2.67", "O 0.92 -4.13 -0.84", "O 3.11 2.86 -0.84", "O 3.11 -2.87 -0.84", "O -4.04 1.27 -0.84", "O 0.92 4.13 -0.84", "O -4.04 -1.26 -0.84", "O 3.91 -1.42 1.32", "O -0.73 4.10 1.32", "O -3.19 -2.68 1.32", "O 1.46 -2.79 -3.07", "O 1.68 2.67 -3.07", "O -3.15 0.13 -3.07"], "highest_saddle": ["Ga 0.00 0.00 0.00", "O 0.45 1.15 -1.41", "O -0.83 -0.74 1.59", "O 1.58 0.84 0.98", "O -0.02 -1.74 -1.08", "Al -2.01 0.89 -0.41", "Al 0.90 -0.57 2.22", "Al 0.97 -0.39 -2.24", "Al -1.62 -1.93 0.33", "Al 0.81 2.43 0.16", "O -0.77 2.24 1.14", "O 1.57 -1.91 1.10", "O 2.50 -0.54 -1.16", "O -2.46 -0.65 -1.18", "Al -1.51 0.93 2.41", "Al 0.86 -3.20 -0.24", "Al 3.22 0.96 -0.31", "O -3.06 0.94 1.07", "O -0.60 -0.44 -3.30", "O 0.13 0.79 3.32", "Al -1.59 -1.79 -2.44", "O -0.60 -3.25 1.07", "O 2.39 2.41 -1.09", "Al 0.92 2.37 -2.57", "O -2.53 2.38 -1.15", "Al 3.22 -1.80 0.22", "O 0.12 3.62 -1.13", "O 0.24 -1.81 3.44", "O 1.63 0.85 -3.46", "O -3.25 -1.92 1.08", "O -2.26 -3.08 -1.07", "O 3.91 -0.31 1.06", "O 2.36 -0.42 3.29", "O 1.62 -1.70 -3.34", "O 2.49 -3.06 -1.10", "Al 0.85 -3.25 2.43", "O -2.51 -0.41 3.29", "Al 3.27 0.94 2.41", "O -0.80 2.45 -3.31", "O 1.57 3.82 1.06", "Al -1.54 3.69 1.92", "Al -3.97 -0.43 1.95", "Al 3.26 -1.82 -2.44", "Al -1.52 3.71 -1.97"]}, "warnings_in_any_run_including_those_set_aside": {"cutoff_below_recommended": "The cutoff of 420 eV is below the recommended 500 eV.", "neb_end_point": "The last end point is at least 1.285 eV higher than another geometry on the same side of the energy maximum, so the barrier from this end point is underestimated.", "barrier_in_doubt": "The path is highest at an end point, so it has no barrier, to the accuracy of force_tolerance."}, "run_times": ["a first look at one charge, with several r²SCAN relaxations side by side, in our DFT code (81 atoms): 121 s on 16 vCPUs (AMD EPYC).", "a stretch of the search, which is many r²SCAN relaxations and elastic bands, in our DFT code, 2 runs (81 to 271 atoms): 3,311 to 5,625 s each on 16 vCPUs (AMD EPYC).", "r²SCAN single point, in our DFT code, 2 runs (81 atoms): 11 to 13 s each on 16 vCPUs (AMD EPYC).", "r²SCAN single point, at the higher cutoff and on the finer mesh, in our DFT code, 4 runs (271 atoms): 34 to 47 s each on 16 vCPUs (AMD EPYC).", "relaxations in r²SCAN and then in HSE06, in our DFT code, 2 runs (81 atoms): 50 to 74 s each on 16 vCPUs (AMD EPYC).", "elastic bands in r²SCAN and then in HSE06, with their ends' relaxations, in our DFT code, 2 runs (81 atoms): 270 to 497 s each on 16 vCPUs (AMD EPYC).", "HSE06 single point, in our DFT code (81 atoms): 28 s on 16 vCPUs (AMD EPYC).", "r²SCAN single points that test a closed shell against spin-polarised states, in our DFT code, 3 runs (81 to 271 atoms): 26 to 106 s each on 16 vCPUs (AMD EPYC)."]}